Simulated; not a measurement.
{"formula": "CdZn3O4", "space_group": "Pmn2_1", "property": "self-trapping of a carrier as a small polaron", "of": {"carrier": "hole"}, "method": {"name": "r²SCAN supercell at one k-point, searched from several distortions in PBEsol, with the carrier's self-interaction avoided by taking its energy from an orbital of the distorted, neutral cell and its forces from a run with a twentieth of it", "program": "VASP 6.6.1, with our DFT code for the permittivities", "known_error": "In 34 cases in oxides and halides, of which only three were free holes, it agreed with measurement on whether a carrier traps itself."}, "notes": ["Only a few of the crystal's bonds and sites were distorted, so a trap elsewhere isn't ruled out.", "The remaining notes are on the crystal's structure and ground state.", "The gap of an oxide of Zn, Cd, In or tetravalent Sn in r²SCAN is often half the real one."], "caution": "The crystal's structure or ground state is in some doubt; see the notes after the results.", "structure": {"cell": {"a": 6.657, "b": 5.757, "c": 5.338}, "sites": [["Cd", "2a", 0, 0.1637, 0], ["Zn", "2a", 0, 0.8226, 0.4986], ["Zn", "4b", 0.2486, 0.3361, 0.5005], ["O", "2a", 0, 0.1585, 0.583], ["O", "2a", 0, 0.8025, 0.129], ["O", "4b", 0.2325, 0.6545, 0.6319]], "relaxed_in": "r²SCAN", "starting_structure": "a calculated one from the Alexandria database"}, "values": {"trapping_energy_eV": 0.0}, "ground_state": {"method": "r²SCAN", "program": "our DFT code", "energy_above_hull_meV_per_atom": 25, "magnetic_order": "none"}, "notes_on_the_results": {"notes": ["The supercell has 64 atoms, and its images lie 10.3 Å apart. In that cell, at one mean-value k-point, away from Γ, VASP relaxed five starting distortions with PBEsol, in which none bound the hole, and then the likeliest of them with r²SCAN. In r²SCAN, at that k-point, the undistorted cell's highest filled orbital is 65% on O and 31% on Zn, counting only what lies within spheres about the atoms.", "No self-trapped hole was found. From the likeliest starting structure it spread too far to count as localised in both functionals, even when the forces that it exerts on the atoms were artificially increased. So the trapping energy is given as 0. A large polaron, wider than the cell, isn't ruled out.", "A starting distortion around a single atom was calculated for O and Zn, and for no other element. A lower state may have been missed, since the starting structures covered two of the three sites of O. The valence-band top is mixed with Zn's 3d levels, which r²SCAN puts too high. That favours a free hole, so a hole that would trap itself may have been missed.", "The remaining notes are on the crystal's structure and ground state.", "Learned potentials relaxed some other structures of this formula and put them higher, and DFT didn't calculate them, so one may still be lower."]}, "run_times": {"this_property": ["Our DFT code, r²SCAN single point (16 atoms, 48 k-points): 13 s on 4 vCPUs (Intel Xeon).", "Our DFT code, r²SCAN DFPT Γ-point phonons, permittivity and Born charges with their ground state (16 atoms, 200 k-points, 990-point k-mesh for the density and further k-points of its own for the field's response): 4.9 min on 16 vCPUs (AMD EPYC).", "pydefect, finite-size charge corrections, 2 runs: 2 to 3 s each on 4 vCPUs (AMD EPYC)."]}}